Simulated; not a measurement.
{"series": "Ions by the loss of X from GeHX2, in the gas", "what_changes": "the ligand X", "about": "These values are gathered from the members' own records, and the series may have further members that aren't given here. A pair of members is compared in the methods that have both. The methods disagree on it if two put it in opposite orders, each by more than any stated margin, and it's otherwise too close to tell if one is within that margin. Signs are counted likewise. A percentage is null where the mean size is within the margin. Agreement between methods doesn't show that they're right.", "quantities": [{"quantity": "the threshold at 0 K of dissociative attachment, with the electron on what is lost, in eV", "methods_and_checks": ["A threshold is the least energy that an electron has to bring for the parts at rest, with no barrier or resonance calculated, and a negative one means that the step gives out energy. Single points in PySCF, in a triple-zeta basis with diffuse functions (quadruple zeta for CCSD(T)), on ωB97X-D3(BJ) structures, with a shared spin–orbit shift and, unless the value is vertical, zero-point energy. A member may never have been made. Each ion has the lowest form that any start reached. Other isomers weren't searched for, and may lie lower. Thresholds of attachment aren't checked against measurements."], "members": [{"member": "e⁻ + GeHMe2 → GeHMe + CH3⁻ (X = Me)", "ωB97M-V": 2.02, "PBE0-D3(BJ)": 2.26, "r²SCAN-D4": 2.26, "B2GP-PLYP-D3(BJ)": 2.17, "CCSD(T)": 2.06}, {"member": "e⁻ + GeHEt2 → GeHEt + C2H5⁻ (X = Et)", "ωB97M-V": 2.14, "PBE0-D3(BJ)": 2.39, "r²SCAN-D4": 2.39, "B2GP-PLYP-D3(BJ)": 2.31, "CCSD(T)": 2.22}, {"member": "e⁻ + GeHF2 → GeHF + F⁻ (X = F)", "ωB97M-V": 0.43, "PBE0-D3(BJ)": 0.6, "r²SCAN-D4": 0.76, "B2GP-PLYP-D3(BJ)": 0.5, "CCSD(T)": 0.48}, {"member": "e⁻ + GeHCl2 → GeHCl + Cl⁻ (X = Cl)", "ωB97M-V": -1.05, "PBE0-D3(BJ)": -0.83, "r²SCAN-D4": -0.77, "B2GP-PLYP-D3(BJ)": -0.94, "CCSD(T)": -1.0}, {"member": "e⁻ + GeHBr2 → GeHBr + Br⁻ (X = Br)", "ωB97M-V": -1.33, "PBE0-D3(BJ)": -1.1, "r²SCAN-D4": -1.05, "B2GP-PLYP-D3(BJ)": -1.19, "CCSD(T)": -1.31}, {"member": "e⁻ + GeHI2 → GeHI + I⁻ (X = I)", "ωB97M-V": -1.62, "PBE0-D3(BJ)": -1.38, "r²SCAN-D4": -1.36, "B2GP-PLYP-D3(BJ)": -1.43, "CCSD(T)": -1.59}, {"member": "e⁻ + GeH(NH2)2 → GeH(NH2) + NH2⁻ (X = NH2, amido)", "ωB97M-V": 1.12, "PBE0-D3(BJ)": 1.35, "r²SCAN-D4": 1.36, "B2GP-PLYP-D3(BJ)": 1.2, "CCSD(T)": 1.1}, {"member": "e⁻ + GeH(NMe2)2 → GeH(NMe2) + NMe2⁻ (X = NMe2, dimethylamido)", "ωB97M-V": 0.73, "PBE0-D3(BJ)": 0.88, "r²SCAN-D4": 0.86, "B2GP-PLYP-D3(BJ)": 0.83, "CCSD(T)": 0.77}, {"member": "e⁻ + GeH(OH)2 → GeH(OH) + OH⁻ (X = OH, hydroxo)", "ωB97M-V": 0.97, "PBE0-D3(BJ)": 1.18, "r²SCAN-D4": 1.25, "B2GP-PLYP-D3(BJ)": 1.03, "CCSD(T)": 0.96}, {"member": "e⁻ + GeH(OMe)2 → GeH(OMe) + OCH3⁻ (X = OMe, methoxo)", "ωB97M-V": 0.57, "PBE0-D3(BJ)": 0.7, "r²SCAN-D4": 0.77, "B2GP-PLYP-D3(BJ)": 0.7, "CCSD(T)": 0.64}], "agreement": {"margin": 0.05, "all methods": {"on_each_member's_sign": {"agree": 10, "disagree": 0}, "on_each_pair's_order": {"agree": 44, "disagree": 0, "too_close_to_tell": 1}}, "PBE0-D3(BJ) against ωB97M-V": {"on_each_member's_sign": {"agree": 10, "disagree": 0}, "on_each_pair's_order": {"agree": 45, "disagree": 0}, "mean_difference": 0.207, "mean_absolute_difference_as_percent_of_the_mean_size": 17.3, "mean_absolute_difference_in_changes_between_members_as_percent_of_their_mean_size": 3.0}, "r²SCAN-D4 against ωB97M-V": {"on_each_member's_sign": {"agree": 10, "disagree": 0}, "on_each_pair's_order": {"agree": 44, "disagree": 0, "too_close_to_tell": 1}, "mean_difference": 0.249, "mean_absolute_difference_as_percent_of_the_mean_size": 20.8, "mean_absolute_difference_in_changes_between_members_as_percent_of_their_mean_size": 3.8}, "B2GP-PLYP-D3(BJ) against ωB97M-V": {"on_each_member's_sign": {"agree": 10, "disagree": 0}, "on_each_pair's_order": {"agree": 45, "disagree": 0}, "mean_difference": 0.12, "mean_absolute_difference_as_percent_of_the_mean_size": 10.0, "mean_absolute_difference_in_changes_between_members_as_percent_of_their_mean_size": 3.4}, "CCSD(T) against ωB97M-V": {"on_each_member's_sign": {"agree": 10, "disagree": 0}, "on_each_pair's_order": {"agree": 45, "disagree": 0}, "mean_difference": 0.035, "mean_absolute_difference_as_percent_of_the_mean_size": 3.4, "mean_absolute_difference_in_changes_between_members_as_percent_of_their_mean_size": 2.4}}}, {"quantity": "the threshold at 0 K of dissociative ionisation, in eV", "methods_and_checks": ["A threshold is the least energy that an electron has to bring for the parts at rest, with no barrier or resonance calculated, and a negative one means that the step gives out energy. Single points in PySCF, in a triple-zeta basis with diffuse functions (quadruple zeta for CCSD(T)), on ωB97X-D3(BJ) structures, with a shared spin–orbit shift and, unless the value is vertical, zero-point energy. A member may never have been made. Each ion has the lowest form that any start reached. Other isomers weren't searched for, and may lie lower. The check that follows covers only the members that are marked as within it. On 16 measured thresholds of dissociative ionisation (of halomethanes, three hydrides and three carbonyls), ωB97M-V is off by a mean of 0.25 eV (2.1%), which passes the limit of 3% that was set beforehand, as do its trends."], "members": [{"member": "e⁻ + GeHMe2 → GeHMe⁺ (rearranged) + CH3 + 2 e⁻ (X = Me)", "note": "GeHMe⁺ has 1 stretched or broken Ge–H bond (2.23 Å) and 1 new C–H contact at a bonding distance (1.11 Å). So this value isn't comparable with an intact ion's.", "ωB97M-V": 10.21, "PBE0-D3(BJ)": 10.36, "r²SCAN-D4": 10.41, "B2GP-PLYP-D3(BJ)": 10.3, "CCSD(T)": 10.43}, {"member": "e⁻ + GeHEt2 → GeHEt⁺ + C2H5 + 2 e⁻ (X = Et)", "ωB97M-V": 10.06, "PBE0-D3(BJ)": 10.06, "r²SCAN-D4": 9.99, "B2GP-PLYP-D3(BJ)": 10.09, "CCSD(T)": 10.26}, {"member": "e⁻ + GeHF2 → GeHF⁺ + F + 2 e⁻ (X = F)", "ωB97M-V": 13.5, "PBE0-D3(BJ)": 13.48, "r²SCAN-D4": 13.66, "B2GP-PLYP-D3(BJ)": 13.54, "CCSD(T)": 13.64}, {"member": "e⁻ + GeHCl2 → GeHCl⁺ + Cl + 2 e⁻ (X = Cl)", "ωB97M-V": 11.9, "PBE0-D3(BJ)": 11.97, "r²SCAN-D4": 12.05, "B2GP-PLYP-D3(BJ)": 11.88, "CCSD(T)": 11.95}, {"member": "e⁻ + GeHBr2 → GeHBr⁺ + Br + 2 e⁻ (X = Br)", "ωB97M-V": 11.1, "PBE0-D3(BJ)": 11.26, "r²SCAN-D4": 11.34, "B2GP-PLYP-D3(BJ)": 11.17, "CCSD(T)": 11.2}, {"member": "e⁻ + GeHI2 → GeHI⁺ + I + 2 e⁻ (X = I)", "ωB97M-V": 10.24, "PBE0-D3(BJ)": 10.42, "r²SCAN-D4": 10.43, "B2GP-PLYP-D3(BJ)": 10.32, "CCSD(T)": 10.28}, {"member": "e⁻ + GeH(NH2)2 → GeH(NH2)⁺ + NH2 + 2 e⁻ (X = NH2, amido)", "ωB97M-V": 10.5, "PBE0-D3(BJ)": 10.52, "r²SCAN-D4": 10.5, "B2GP-PLYP-D3(BJ)": 10.5, "CCSD(T)": 10.58}, {"member": "e⁻ + GeH(NMe2)2 → GeH(NMe2)⁺ + NMe2 + 2 e⁻ (X = NMe2, dimethylamido)", "ωB97M-V": 9.53, "PBE0-D3(BJ)": 9.5, "r²SCAN-D4": 9.44, "B2GP-PLYP-D3(BJ)": 9.53, "CCSD(T)": 9.62}, {"member": "e⁻ + GeH(OH)2 → GeH(OH)⁺ + OH + 2 e⁻ (X = OH, hydroxo)", "ωB97M-V": 11.69, "PBE0-D3(BJ)": 11.69, "r²SCAN-D4": 11.76, "B2GP-PLYP-D3(BJ)": 11.73, "CCSD(T)": 11.85}, {"member": "e⁻ + GeH(OMe)2 → GeH(OMe)⁺ + OCH3 + 2 e⁻ (X = OMe, methoxo)", "ωB97M-V": 10.8, "PBE0-D3(BJ)": 10.74, "r²SCAN-D4": 10.76, "B2GP-PLYP-D3(BJ)": 10.88, "CCSD(T)": 11.0}], "agreement": {"margin": 0.05, "all methods": {"on_each_member's_sign": {"agree": 10, "disagree": 0}, "on_each_pair's_order": {"agree": 43, "disagree": 1, "too_close_to_tell": 1}}, "PBE0-D3(BJ) against ωB97M-V": {"on_each_member's_sign": {"agree": 10, "disagree": 0}, "on_each_pair's_order": {"agree": 44, "disagree": 0, "too_close_to_tell": 1}, "mean_difference": 0.047, "mean_absolute_difference_as_percent_of_the_mean_size": 0.6, "mean_absolute_difference_in_changes_between_members_as_percent_of_their_mean_size": 7.8}, "r²SCAN-D4 against ωB97M-V": {"on_each_member's_sign": {"agree": 10, "disagree": 0}, "on_each_pair's_order": {"agree": 44, "disagree": 0, "too_close_to_tell": 1}, "mean_difference": 0.081, "mean_absolute_difference_as_percent_of_the_mean_size": 1.1, "mean_absolute_difference_in_changes_between_members_as_percent_of_their_mean_size": 11.2}, "B2GP-PLYP-D3(BJ) against ωB97M-V": {"on_each_member's_sign": {"agree": 10, "disagree": 0}, "on_each_pair's_order": {"agree": 44, "disagree": 0, "too_close_to_tell": 1}, "mean_difference": 0.041, "mean_absolute_difference_as_percent_of_the_mean_size": 0.4, "mean_absolute_difference_in_changes_between_members_as_percent_of_their_mean_size": 3.5}, "CCSD(T) against ωB97M-V": {"on_each_member's_sign": {"agree": 10, "disagree": 0}, "on_each_pair's_order": {"agree": 43, "disagree": 0, "too_close_to_tell": 2}, "mean_difference": 0.128, "mean_absolute_difference_as_percent_of_the_mean_size": 1.2, "mean_absolute_difference_in_changes_between_members_as_percent_of_their_mean_size": 6.0}}}, {"quantity": "the threshold at 0 K of dissociative attachment, with the electron on what remains, in eV", "methods_and_checks": ["A threshold is the least energy that an electron has to bring for the parts at rest, with no barrier or resonance calculated, and a negative one means that the step gives out energy. Single points in PySCF, in a triple-zeta basis with diffuse functions (quadruple zeta for CCSD(T)), on ωB97X-D3(BJ) structures, with a shared spin–orbit shift and, unless the value is vertical, zero-point energy. A member may never have been made. Each ion has the lowest form that any start reached. Other isomers weren't searched for, and may lie lower. Thresholds of attachment aren't checked against measurements."], "members": [{"member": "e⁻ + GeHMe2 → GeHMe⁻ + CH3 (X = Me)", "ωB97M-V": 1.37, "PBE0-D3(BJ)": 1.36, "r²SCAN-D4": 1.18, "B2GP-PLYP-D3(BJ)": 1.39, "CCSD(T)": 1.35}, {"member": "e⁻ + GeHEt2 → GeHEt⁻ + C2H5 (X = Et)", "ωB97M-V": 1.14, "PBE0-D3(BJ)": 1.12, "r²SCAN-D4": 0.94, "B2GP-PLYP-D3(BJ)": 1.19, "CCSD(T)": 1.16}, {"member": "e⁻ + GeHF2 → GeHF⁻ + F (X = F)", "ωB97M-V": 2.87, "PBE0-D3(BJ)": 2.81, "r²SCAN-D4": 2.94, "B2GP-PLYP-D3(BJ)": 2.95, "CCSD(T)": 2.91}, {"member": "e⁻ + GeHCl2 → GeHCl⁻ + Cl (X = Cl)", "ωB97M-V": 1.29, "PBE0-D3(BJ)": 1.35, "r²SCAN-D4": 1.38, "B2GP-PLYP-D3(BJ)": 1.32, "CCSD(T)": 1.24}, {"member": "e⁻ + GeHBr2 → GeHBr⁻ + Br (X = Br)", "ωB97M-V": 0.54, "PBE0-D3(BJ)": 0.72, "r²SCAN-D4": 0.75, "B2GP-PLYP-D3(BJ)": 0.69, "CCSD(T)": 0.55}, {"member": "e⁻ + GeHI2 → GeHI⁻ + I (X = I)", "ωB97M-V": -0.22, "PBE0-D3(BJ)": 0.01, "r²SCAN-D4": -0.01, "B2GP-PLYP-D3(BJ)": -0.01, "CCSD(T)": -0.2}, {"member": "e⁻ + GeH(NH2)2 → GeH(NH2)⁻ + NH2 (X = NH2, amido)", "ωB97M-V": 1.69, "PBE0-D3(BJ)": 1.67, "r²SCAN-D4": 1.59, "B2GP-PLYP-D3(BJ)": 1.75, "CCSD(T)": 1.68}, {"member": "e⁻ + GeH(NMe2)2 → GeH(NMe2)⁻ + NMe2 (X = NMe2, dimethylamido)", "ωB97M-V": 0.97, "PBE0-D3(BJ)": 0.95, "r²SCAN-D4": 0.86, "B2GP-PLYP-D3(BJ)": 1.1, "CCSD(T)": 1.05}, {"member": "e⁻ + GeH(OH)2 → GeH(OH)⁻ + OH (X = OH, hydroxo)", "ωB97M-V": 2.16, "PBE0-D3(BJ)": 2.12, "r²SCAN-D4": 2.15, "B2GP-PLYP-D3(BJ)": 2.25, "CCSD(T)": 2.2}, {"member": "e⁻ + GeH(OMe)2 → GeH(OMe)⁻ + OCH3 (X = OMe, methoxo)", "ωB97M-V": 1.46, "PBE0-D3(BJ)": 1.38, "r²SCAN-D4": 1.38, "B2GP-PLYP-D3(BJ)": 1.63, "CCSD(T)": 1.58}], "agreement": {"margin": 0.05, "all methods": {"on_each_member's_sign": {"agree": 9, "disagree": 0, "too_close_to_tell": 1}, "on_each_pair's_order": {"agree": 42, "disagree": 1, "too_close_to_tell": 2}}, "PBE0-D3(BJ) against ωB97M-V": {"on_each_member's_sign": {"agree": 9, "disagree": 0, "too_close_to_tell": 1}, "on_each_pair's_order": {"agree": 42, "disagree": 0, "too_close_to_tell": 3}, "mean_difference": 0.022, "mean_absolute_difference_as_percent_of_the_mean_size": 5.3, "mean_absolute_difference_in_changes_between_members_as_percent_of_their_mean_size": 11.4}, "r²SCAN-D4 against ωB97M-V": {"on_each_member's_sign": {"agree": 9, "disagree": 0, "too_close_to_tell": 1}, "on_each_pair's_order": {"agree": 43, "disagree": 1, "too_close_to_tell": 1}, "mean_difference": -0.011, "mean_absolute_difference_as_percent_of_the_mean_size": 9.3, "mean_absolute_difference_in_changes_between_members_as_percent_of_their_mean_size": 18.4}, "B2GP-PLYP-D3(BJ) against ωB97M-V": {"on_each_member's_sign": {"agree": 9, "disagree": 0, "too_close_to_tell": 1}, "on_each_pair's_order": {"agree": 45, "disagree": 0}, "mean_difference": 0.099, "mean_absolute_difference_as_percent_of_the_mean_size": 7.2, "mean_absolute_difference_in_changes_between_members_as_percent_of_their_mean_size": 7.8}, "CCSD(T) against ωB97M-V": {"on_each_member's_sign": {"agree": 10, "disagree": 0}, "on_each_pair's_order": {"agree": 45, "disagree": 0}, "mean_difference": 0.025, "mean_absolute_difference_as_percent_of_the_mean_size": 3.0, "mean_absolute_difference_in_changes_between_members_as_percent_of_their_mean_size": 5.9}}}]}